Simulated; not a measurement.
{"material": "amorphous SiO₂/largely crystalline HfO₂ with an oxide layer of 75% Ce and 25% Eu", "family": "dipole layers between amorphous silica and largely crystalline hafnia", "design": {"dopant": "Eu", "codopant": "Ce", "share": 75}, "added_cations_1e14_per_cm2": {"Ce": 5.44, "Eu": 1.81}, "method": "Learned potentials made this structure. NEP89 quenched the two films, and PET-MAD relaxed them, and then, with every mass set to 25 u, melted the middle of the stack at 5000 K, held it at 3200 K for 4.5 ps, cooled it to 1400 K in 9 ps and then to 100 K, and relaxed it. r²SCAN in VASP at 420 eV (PAW, Γ point, dipole correction) then relaxed it for up to 12 steps, towards 0.12 eV/Å. Atoms tagged 0 stayed where the potentials put them, and those tagged 2 moved as one body. A threshold shift is the vacuum step of a blank, which is the same stack with a layer of HfO₂, less this stack's. The learned potential is poor for open 4f shells, so it melted Y in place of Eu, and only the DFT relaxation tells the two apart. There Eu is trivalent, with its 4f electrons held in the core, so their levels are left out of the gap. Our DFT code has no PAW file of Eu, Gd or Yb with 4f in the core, so VASP calculated these cells. The undoped ones are our DFT code's.", "check_against_measurements": "This method missed its check: for six elements, differences between mean shifts were 0.32 V off, where 0.25 was allowed and predicting no change gives 0.44. That supports a large change's direction, and not its size. The other quantities are unchecked. No measured shift was compared for Ce. No measured shift was compared for Eu.", "limits": "There is no silicon channel, gate metal or fixed charge, and the layer was put at the interface by hand. The potentials have no explicit long-range electrostatics. PET-MAD's energies favour large dipoles more than r²SCAN's do, so it probably exaggerates differences between layers. The slab's free faces can set its gap. The melt's height is fixed by an assumed volume for each oxide, which the added thickness mostly repeats.", "note": "This is one small glass. Its step scatters from glass to glass by 0.6 to 1.2 V, depending on the layer, so only the mean of many is a prediction. A state's shares are of its weight inside VASP's PAW spheres, and another division would give other shares.", "zero_of_the_shifts": "The blank only adds HfO₂ to HfO₂, which should shift nothing, yet its vacuum step lies 0.26 ± 0.05 V from that of the stack with no layer, for an unknown cause. So the zero of these shifts is unsure by about that much, and those from the blank were mostly more negative than the measured ones.", "threshold_shift_of_all_cells_V": {"mean": -0.483, "standard_error": 0.062, "cells": 123, "mean_from_the_stack_with_no_layer": -0.203}, "r2SCAN": {"vacuum_step_hafnia_less_silica_eV": -0.01, "slab_gap_eV": 0.487, "highest_filled_state_shares": {"Si": 0.0, "O": 0.93, "Hf": 0.07, "Ce": 0.0, "Eu": 0.0}, "lowest_empty_state_shares": {"Si": 0.0, "O": 0.02, "Hf": 0.0, "Ce": 0.98, "Eu": 0.0}, "threshold_shift_V": -1.785, "largest_force_left_eV_per_angstrom": 0.197, "dopants": {"Ce": {"effective_coordination_number": 5.15, "oxygen_bond_angstrom": 2.241, "share_of_its_oxygens_on_Si": 0.5, "share_of_its_oxygens_on_Hf": 0.5}, "Eu": {"effective_coordination_number": 6.54, "oxygen_bond_angstrom": 2.36, "share_of_its_oxygens_on_Si": 0.25, "share_of_its_oxygens_on_Hf": 0.75}}, "Si_O_Si_bridges": 40, "oxygens_on_one_Si": 17, "O_O_bonds": 0}, "structure_from_the_learned_potentials": {"cell_angstrom": [10.5, 10.5, 29.0], "elements": "Si O O Si O O Si O O O O O O O O O O O Si Si O Si O O O O Si Si O O Si O O Si Si O Si O Si Si O O O O Si Si O O O O O O O Si Si O O O Si Si Si O O Si O O O Si O O O Si O O O O Hf O O O O Hf O O O O Hf O O O O O O Hf O Hf O O Hf O O O O Hf Hf Hf Hf Hf O Hf Hf Hf Hf O Hf Hf Hf O Hf O O O O Hf O Hf O O O O O O O O O O Hf O O Hf O Hf O O Ce O Eu Eu Ce O Ce O O O Ce O O Ce O O O O O O O O Ce", "tags": "00100110100011011001000010011011101100100111100001101101110010010111010111121121111211222212122221221222112121112122112211122111221212221122211211111111111111111111111", "positions_angstrom": [[9.808, 4.388, 5.976], [6.827, 3.411, 7.77], [8.984, 6.421, 12.135], [0.954, 9.727, 6.423], [6.502, 7.398, 5.427], [3.335, 8.381, 9.363], [3.034, 4.526, 9.18], [2.878, 5.903, 8.332], [8.503, 7.476, 9.781], [0.759, 0.532, 5.438], [5.803, 4.938, 5.979], [9.678, 7.114, 7.431], [9.086, 3.175, 16.183], [5.757, 9.705, 10.385], [9.866, 4.404, 7.591], [2.129, 9.992, 11.314], [9.771, 1.122, 11.889], [4.779, 7.23, 7.264], [6.358, 0.833, 6.411], [8.545, 0.294, 11.169], [8.28, 4.0, 5.582], [10.03, 7.358, 5.868], [0.396, 3.266, 5.483], [7.738, 0.859, 7.31], [6.144, 4.264, 10.288], [0.888, 8.255, 5.742], [6.811, 3.658, 6.173], [9.69, 6.86, 10.747], [1.727, 2.078, 11.335], [4.859, 0.7, 7.127], [0.015, 4.251, 9.098], [0.677, 9.075, 13.405], [2.594, 7.694, 12.289], [3.263, 0.778, 7.562], [5.801, 3.295, 9.01], [3.569, 4.805, 10.746], [3.914, 7.117, 8.607], [10.159, 9.804, 7.445], [5.746, 0.78, 10.718], [6.037, 6.415, 6.622], [4.265, 3.652, 8.589], [0.042, 3.454, 12.829], [5.802, 1.761, 9.447], [1.598, 3.844, 9.035], [5.128, 5.416, 10.828], [0.844, 1.93, 6.288], [7.196, 6.24, 7.781], [6.655, 10.052, 5.43], [10.175, 5.834, 5.301], [4.25, 1.026, 11.443], [10.355, 5.646, 9.902], [2.39, 1.992, 6.851], [0.309, 8.017, 10.962], [2.738, 0.916, 10.772], [7.415, 8.677, 5.824], [8.443, 9.392, 11.969], [9.974, 3.11, 10.154], [2.996, 0.94, 9.174], [9.21, 0.554, 7.957], [8.287, 7.394, 8.199], [1.513, 1.323, 16.417], [6.299, 2.237, 5.566], [8.869, 8.301, 5.18], [1.354, 8.676, 11.99], [10.222, 1.77, 7.488], [8.238, 8.43, 17.976], [7.142, 1.103, 11.484], [5.567, 2.798, 14.741], [7.6, 8.695, 7.467], [8.929, 0.32, 9.558], [2.43, 9.941, 7.091], [0.102, 2.484, 11.543], [6.492, 5.539, 20.217], [2.786, 0.196, 16.437], [2.859, 5.443, 20.104], [6.433, 9.023, 23.809], [8.102, 6.815, 19.669], [8.199, 5.88, 17.891], [2.934, 9.026, 23.811], [7.659, 2.953, 18.484], [9.912, 7.992, 19.836], [8.308, 7.141, 16.226], [4.682, 9.467, 17.776], [4.679, 6.62, 21.806], [1.47, 2.645, 17.478], [7.468, 6.032, 14.627], [4.678, 2.622, 23.382], [9.931, 6.584, 23.767], [1.181, 9.345, 21.997], [2.931, 3.771, 23.82], [8.113, 8.739, 14.723], [6.429, 1.33, 23.753], [5.694, 3.167, 16.365], [2.932, 10.46, 22.277], [1.173, 1.375, 21.797], [6.433, 10.461, 22.28], [4.677, 1.37, 21.797], [1.228, 8.227, 18.106], [9.932, 10.464, 22.283], [9.933, 9.028, 23.815], [9.89, 5.512, 20.096], [4.682, 9.343, 21.991], [8.182, 1.374, 21.801], [4.683, 7.876, 23.387], [2.806, 9.549, 18.432], [8.387, 1.558, 19.734], [1.179, 2.622, 23.387], [2.83, 4.28, 18.24], [6.426, 3.771, 23.81], [1.168, 6.805, 19.699], [10.006, 9.437, 18.424], [1.342, 1.674, 19.662], [8.184, 7.877, 23.388], [9.925, 0.137, 20.133], [6.429, 5.211, 22.286], [2.93, 5.212, 22.293], [7.466, 2.142, 16.681], [6.197, 7.484, 16.427], [1.182, 7.879, 23.392], [9.929, 1.332, 23.758], [6.286, 7.979, 19.526], [8.488, 0.492, 17.969], [1.429, 5.599, 14.04], [9.931, 5.214, 22.294], [8.184, 6.623, 21.805], [6.612, 9.659, 18.326], [10.09, 2.711, 19.626], [6.716, 0.25, 19.976], [8.182, 4.097, 22.0], [8.185, 9.345, 21.995], [5.425, 8.85, 13.367], [2.932, 6.584, 23.763], [2.92, 4.83, 16.101], [2.927, 1.329, 23.748], [1.18, 4.098, 22.005], [6.434, 6.581, 23.758], [9.884, 9.721, 14.693], [2.87, 2.865, 19.585], [4.677, 4.094, 21.995], [8.179, 2.625, 23.387], [9.929, 3.774, 23.819], [4.766, 6.625, 19.734], [2.702, 0.099, 20.088], [1.177, 6.625, 21.81], [1.46, 6.68, 15.883], [5.054, 6.622, 9.717], [8.949, 4.309, 14.317], [9.692, 4.25, 18.051], [2.4, 3.813, 13.891], [4.858, 1.345, 14.507], [4.996, 5.873, 15.909], [3.141, 7.899, 19.616], [1.993, 2.231, 15.041], [1.049, 0.327, 18.078], [7.317, 7.696, 12.956], [3.44, 7.526, 15.715], [4.696, 4.014, 14.086], [4.343, 8.437, 11.372], [9.856, 5.786, 15.827], [5.537, 6.289, 12.107], [10.154, 8.448, 16.156], [4.524, 5.474, 18.07], [0.115, 0.708, 15.719], [1.192, 5.489, 18.08], [6.486, 0.258, 16.468], [7.186, 2.751, 14.443], [4.749, 9.908, 15.437]]}, "structure_after_r2SCAN": {"cell_angstrom": [10.5, 10.5, 29.0], "elements": "Si O O Si O O Si O O O O O O O O O O O Si Si O Si O O O O Si Si O O Si O O Si Si O Si O Si Si O O O O Si Si O O O O O O O Si Si O O O Si Si Si O O Si O O O Si O O O Si O O O O Hf O O O O Hf O O O O Hf O O O O O O Hf O Hf O O Hf O O O O Hf Hf Hf Hf Hf O Hf Hf Hf Hf O Hf Hf Hf O Hf O O O O Hf O Hf O O O O O O O O O O Hf O O Hf O Hf O O Ce O Eu Eu Ce O Ce O O O Ce O O Ce O O O O O O O O Ce", "tags": "00100110100011011001000010011011101100100111100001101101110010010111010111121121111211222212122221221222112121112122112211122111221212221122211211111111111111111111111", "positions_angstrom": [[9.808, 4.388, 5.976], [6.827, 3.411, 7.77], [9.058, 6.457, 12.07], [0.954, 9.727, 6.423], [6.502, 7.398, 5.427], [3.365, 8.441, 9.274], [3.044, 4.533, 9.181], [2.878, 5.903, 8.332], [8.53, 7.501, 9.778], [0.759, 0.532, 5.438], [5.803, 4.938, 5.979], [9.678, 7.114, 7.431], [9.283, 3.551, 15.685], [6.063, 9.642, 10.284], [9.866, 4.404, 7.591], [2.164, 9.934, 11.278], [9.894, 1.255, 11.931], [4.779, 7.23, 7.264], [6.358, 0.833, 6.411], [8.71, 0.403, 11.158], [8.28, 4.0, 5.582], [10.03, 7.358, 5.868], [0.396, 3.266, 5.483], [7.738, 0.859, 7.31], [6.138, 4.297, 10.306], [0.888, 8.255, 5.742], [6.811, 3.658, 6.173], [9.756, 6.846, 10.677], [1.85, 2.038, 11.227], [4.859, 0.7, 7.127], [0.039, 4.211, 9.053], [0.834, 8.928, 13.345], [2.712, 7.575, 12.125], [3.263, 0.778, 7.562], [5.81, 3.316, 9.027], [3.556, 4.813, 10.765], [3.914, 7.117, 8.607], [10.159, 9.804, 7.445], [5.899, 0.702, 10.671], [6.037, 6.415, 6.622], [4.265, 3.652, 8.589], [0.291, 3.695, 12.499], [5.856, 1.785, 9.489], [1.624, 3.835, 9.01], [5.124, 5.44, 10.888], [0.844, 1.93, 6.288], [7.196, 6.24, 7.781], [6.655, 10.052, 5.43], [10.175, 5.834, 5.301], [4.355, 0.754, 11.349], [10.34, 5.589, 9.864], [2.39, 1.992, 6.851], [0.423, 7.952, 10.833], [2.816, 0.829, 10.739], [7.415, 8.677, 5.824], [8.879, 9.539, 11.992], [10.018, 3.01, 10.033], [3.039, 0.92, 9.154], [9.21, 0.554, 7.957], [8.287, 7.394, 8.199], [1.596, 1.702, 15.876], [6.299, 2.237, 5.566], [8.869, 8.301, 5.18], [1.456, 8.557, 11.898], [10.222, 1.77, 7.488], [8.305, 8.909, 17.548], [7.255, 1.074, 11.498], [5.762, 3.216, 14.173], [7.6, 8.695, 7.467], [9.008, 0.375, 9.56], [2.43, 9.941, 7.091], [0.271, 2.538, 11.421], [6.606, 6.042, 19.653], [2.89, 0.575, 15.878], [2.999, 5.923, 19.525], [6.568, 9.506, 23.225], [8.189, 7.346, 19.173], [8.205, 6.353, 17.446], [3.069, 9.509, 23.227], [7.769, 3.401, 17.932], [10.057, 8.474, 19.261], [8.355, 7.638, 15.883], [4.794, 10.01, 17.27], [4.814, 7.104, 21.223], [1.606, 3.074, 16.904], [7.508, 6.449, 14.315], [4.812, 3.106, 22.799], [10.066, 7.068, 23.184], [1.316, 9.828, 21.414], [3.066, 4.254, 23.237], [8.088, 9.126, 14.343], [6.563, 1.813, 23.17], [5.835, 3.629, 15.782], [3.066, 10.943, 21.694], [1.308, 1.858, 21.214], [6.568, 10.944, 21.697], [4.812, 1.853, 21.214], [1.336, 8.679, 17.519], [10.067, 10.948, 21.7], [10.068, 9.511, 23.232], [10.047, 6.018, 19.541], [4.817, 9.826, 21.408], [8.316, 1.857, 21.218], [4.818, 8.36, 22.804], [2.903, 9.992, 17.871], [8.53, 2.029, 19.182], [1.313, 3.106, 22.804], [2.955, 4.73, 17.696], [6.561, 4.254, 23.227], [1.287, 7.278, 19.146], [10.108, 9.903, 17.853], [1.442, 2.129, 19.095], [8.319, 8.36, 22.804], [10.065, 0.617, 19.553], [6.564, 5.694, 21.703], [3.065, 5.695, 21.71], [7.626, 2.592, 16.147], [6.231, 7.981, 15.997], [1.317, 8.362, 22.809], [10.064, 1.815, 23.175], [6.356, 8.475, 19.003], [8.614, 0.959, 17.411], [1.169, 5.843, 13.747], [10.066, 5.698, 21.71], [8.319, 7.106, 21.222], [6.708, 10.153, 17.849], [10.212, 3.171, 19.095], [6.852, 0.744, 19.447], [8.317, 4.58, 21.417], [8.32, 9.829, 21.412], [5.445, 9.02, 13.101], [3.066, 7.067, 23.18], [3.079, 5.28, 15.518], [3.062, 1.812, 23.165], [1.315, 4.581, 21.422], [6.569, 7.064, 23.175], [9.896, 10.075, 14.101], [2.941, 3.355, 19.054], [4.811, 4.577, 21.412], [8.314, 3.108, 22.804], [10.063, 4.257, 23.236], [4.882, 7.081, 19.188], [2.78, 0.562, 19.486], [1.312, 7.109, 21.226], [1.474, 7.23, 15.411], [5.017, 6.6, 9.712], [9.245, 4.815, 13.863], [9.806, 4.745, 17.543], [2.508, 4.262, 13.483], [5.079, 1.736, 13.973], [5.076, 6.353, 15.404], [3.272, 8.362, 19.005], [2.172, 2.579, 14.52], [1.134, 0.793, 17.456], [7.363, 7.914, 12.718], [3.481, 7.993, 15.286], [4.838, 4.337, 13.42], [4.405, 8.534, 11.235], [9.9, 6.332, 15.506], [5.592, 6.472, 12.033], [10.111, 8.97, 15.732], [4.654, 5.894, 17.515], [0.26, 1.049, 15.046], [1.36, 5.979, 17.512], [6.614, 0.725, 15.976], [7.38, 3.181, 13.903], [4.884, 10.364, 15.015]]}, "run_times": ["melt and quench of 2 cells with the learned potential PET-MAD, 64 runs (167 atoms): 2,068 to 5,262 s each on 4 vCPUs (AMD EPYC, Intel Xeon).", "r²SCAN relaxation in VASP, 128 runs (167 atoms): 1,281 to 13,931 s each on 16 vCPUs (AMD EPYC, Intel Xeon).", "HSE06 single point in VASP, 4 runs (167 atoms): 1,666 to 3,541 s each on 16 vCPUs (AMD EPYC, Intel Xeon)."]}